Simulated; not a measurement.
{"material": "AlN with Mg on 25% of the cation sites and W on 8.33% of the cation sites, stress-free", "series": ["AlN with 3n Mg on cation sites and n W on cation sites, in a cell of 48 formula units, stress-free: the number n changes"], "method": "Plane-wave PAW DFT in our DFT code, with static nuclei, in a neutral periodic cell of 48 formula units, Al32Mg12W4N48. Structures were searched with the learned potential PET-MAD, which also proposed the steps, and relaxed on r²SCAN+rVV10's forces at the k-point (¼, ¼, ¼). Values in r²SCAN, PBEsol and LDA are each relaxed again in that functional, on its own lattice, and HSE06's are single points on the r²SCAN+rVV10 structures. Energies, gaps and charges are taken on four k-points that include Γ, after a search for lower electronic states, which also tries spin in the main method, and in the others if the gap is narrow. A gap is between the last filled and the first empty level there, a defect's included. The smooth cutoff is centred at 570 eV, or 510 eV in HSE06. The cell's size and c/a are free, and it keeps its hexagonal shape. The cations are in one fixed quasi-random arrangement. Coordinations are Hoppe's effective ones, with their weighted bond lengths. The dopants' and vacancies' sites aren't searched again in the reversed state, so it can differ in energy. Uniform reversal is a climbing elastic band on which the columns of atoms along c are held in step. The atoms are otherwise free. A barrier is its top over the starting state. That top wasn't tested for a second unstable direction, so a lower way may lie beside it. The polarisation is half the charge that a reversal moves along c, by Berry phases. Those phases, and the images' and the reversed state's energies, are at (¼, ¼, ¼). The steepest slope is the field along c at which the band's own path would run downhill throughout. Nothing is relaxed in a field, so it only estimates the intrinsic coercive field. Real films switch by nuclei and moving walls, at lower fields. The free path holds no atoms, and its barrier depends on the cell's size. It was searched with PET-MAD, on which its way between the saddles rests. The other methods have only the saddle that is highest in the main one.", "known_errors": ["The checks against measurements give mean differences, for r²SCAN+rVV10 unless another method is named. Our marks were set beforehand. A value's is in brackets, and changes between compositions or stresses have to be within 50% of their size, with 80% going the right way.", "The polarisation, against the remanent one of AlScN, AlBN, AlYN, AlGdN, GaScN and ZnMgO films: 7% off on 15 values (mark 10%); the changes are 37% off; 6 of 6 go the right way. This met our marks.", "The steepest slope of a uniform reversal's energy against its polarisation, in stress-free cells, against alloy films' coercive fields: 4.0 times as large on 9 values (mark 50%). This missed our marks. In clamped AlScN it's 6 times. Films switch by nuclei and moving walls.", "That slope's relative changes, against those of coercive fields: the changes are 39% off; 12 of 14 go the right way. This met our marks.", "Barriers have no measured values. Other dopants weren't checked, nor the effects of vacancies.", "VASP's r²SCAN+rVV10 differs by 1% on 6 barriers (of 228 meV per formula unit on average).", "In undoped crystals, on 24 barriers (of 409 meV per formula unit on average), the differences from the RPA are 3% for r²SCAN+rVV10, 4% for r²SCAN, 8% for PBEsol, 4% for LDA and 2% for HSE06.", "The free path is searched twice, the second time harder, and the lower sound one is kept. ", "Our DFT code warns that the Berry phases' mesh is coarse, but 2×2×4 k-points changed 7 polarisations by 0.2% at most.", "Another quasi-random arrangement of the dopants changed 12 uniform barriers by 4% on average, and 19 meV per formula unit at most."], "doubts": ["Some of these results are doubtful; see the notes after them."], "starting_state": {"r²SCAN+rVV10": {"a_A": 3.205, "c_A": 5.04, "c_over_a": 1.572, "mean_u": 0.3849, "least_and_most_buckling_of_a_column_A": [0.39, 0.7], "volume_per_cation_site_A3": 22.42, "by_element": {"Al": {"coordination": 3.8, "bond_A": 1.888, "bader_charge_e": 2.49}, "W": {"coordination": 3.9, "bond_A": 1.87, "bader_charge_e": 2.48}, "Mg": {"coordination": 3.8, "bond_A": 2.049, "bader_charge_e": 1.7}, "N": {"coordination": 3.7, "bond_A": 1.915, "bader_charge_e": -2.29}}}, "gap_eV": {"r²SCAN+rVV10": 0.65, "HSE06": 1.4}}, "uniform_reversal": {"by the layered hexagonal structure": {"motion": "Each buckled layer flattens, and buckles the other way.", "barrier_meV_per_formula_unit": {"r²SCAN+rVV10": 108.3, "r²SCAN": 117.6, "PBEsol": 84.1, "LDA": 77.1, "HSE06": 113.0}, "no_polarisation": {"r²SCAN+rVV10": "The gap falls under 0.15 eV on this route.", "r²SCAN": "The gap falls under 0.15 eV on this route.", "PBEsol": "The gap falls under 0.15 eV on this route.", "LDA": "The gap falls under 0.15 eV on this route."}, "reversed_state's_energy_meV_per_formula_unit": {"r²SCAN+rVV10": 23.4, "r²SCAN": 23.3, "PBEsol": 22.2, "LDA": 22.4}, "r²SCAN+rVV10": {"images": {"energy_meV_per_formula_unit": [0.0, 10.7, 38.8, 71.8, 95.4, 103.7, 102.2, 109.0, 102.6, 82.5, 55.1, 32.4, 23.4], "largest_force_left_eV_per_A": 0.04}}, "top": {"r²SCAN+rVV10": {"a_A": 3.354, "c_A": 4.364, "c_over_a": 1.301, "mean_u": 0.5378, "least_and_most_buckling_of_a_column_A": [-0.2, -0.09], "volume_per_cation_site_A3": 21.26, "by_element": {"Al": {"coordination": 4.1, "bond_A": 1.924, "bader_charge_e": 2.51}, "W": {"coordination": 4.4, "bond_A": 1.929, "bader_charge_e": 2.52}, "Mg": {"coordination": 4.4, "bond_A": 2.074, "bader_charge_e": 1.71}, "N": {"coordination": 4.0, "bond_A": 1.95, "bader_charge_e": -2.31}}}, "gap_eV": {"r²SCAN+rVV10": 0.0, "HSE06": 0.4}}}}, "lowest_free_path_found": {"search": "PET-MAD relaxed 10 paths, towards 1 reversed state. The one that was kept, by its r²SCAN+rVV10 top, began as the route by the layered hexagonal structure, taken by single columns. It has 16 high summits in PET-MAD, of which r²SCAN+rVV10 refined 1.", "barrier_meV_per_formula_unit": {"r²SCAN+rVV10": 81.1, "r²SCAN": 79.3, "PBEsol": 76.2, "LDA": 77.3, "HSE06": 79.8}, "r²SCAN+rVV10": {"barrier_eV_per_cell": 3.89, "barrier_over_the_lowest_uniform_one": 0.75, "columns_at_the_top": {"under a fifth of the way": 4, "on their way": 3, "over four fifths of the way": 17}}, "top": {"r²SCAN+rVV10": {"a_A": 3.225, "c_A": 5.022, "c_over_a": 1.557, "mean_u": 0.563, "least_and_most_buckling_of_a_column_A": [-0.69, 0.65], "volume_per_cation_site_A3": 22.62, "by_element": {"Al": {"coordination": 3.8, "bond_A": 1.884, "bader_charge_e": 2.49}, "W": {"coordination": 3.9, "bond_A": 1.884, "bader_charge_e": 2.5}, "Mg": {"coordination": 3.6, "bond_A": 2.037, "bader_charge_e": 1.7}, "N": {"coordination": 3.6, "bond_A": 1.91, "bader_charge_e": -2.29}}}, "gap_eV": {"r²SCAN+rVV10": 0.38, "HSE06": 1.07}}}, "changes": {"from": "AlN, stress-free", "the barrier to uniform reversal by the layered hexagonal structure, in meV per formula unit": {"r²SCAN+rVV10": -117.9, "r²SCAN": -117.2, "PBEsol": -110.4, "LDA": -117.0, "HSE06": -110.6, "methods_agree_on_the_sign": "yes"}, "the barrier on the lowest free path found, in meV per formula unit": {"r²SCAN+rVV10": -13.9, "r²SCAN": -12.1, "PBEsol": -16.3, "LDA": -18.7, "HSE06": -12.2, "methods_agree_on_the_sign": "yes"}}, "r²SCAN+rVV10_structure_at_the_top_by_the_layered_hexagonal_structure": {"cell_A": [[10.063, 0.0, 0.0], [0.0, 11.619, 0.0], [0.0, 0.0, 8.727]], "fractional_positions": {"Al": "0.9978 0.0077 0.9650; 0.1565 0.2488 0.9570; 0.9939 0.1635 0.2140; 0.0027 0.0043 0.4590; 0.1610 0.2427 0.4696; 0.9882 0.1624 0.7081; 0.1585 0.4101 0.6971; 0.0032 0.6797 0.1926; 0.1638 0.9188 0.1942; 0.9918 0.5018 0.4767; 0.9980 0.6687 0.7260; 0.1360 0.9095 0.7265; 0.3302 0.1626 0.1932; 0.4985 0.4141 0.2006; 0.5001 0.2485 0.4454; 0.3303 0.5029 0.9565; 0.5022 0.7401 0.9737; 0.4989 0.9183 0.2317; 0.5053 0.7439 0.4454; 0.5162 0.9123 0.6881; 0.8340 0.2524 0.9636; 0.6716 0.1681 0.2232; 0.6705 0.0012 0.4473; 0.8332 0.2549 0.4571; 0.6777 0.1614 0.6983; 0.8343 0.4131 0.7162; 0.6662 0.5020 0.9837; 0.8421 0.9125 0.2358; 0.6693 0.5017 0.4411; 0.8346 0.7385 0.4644; 0.6657 0.6777 0.7199; 0.8333 0.9149 0.6894", "W": "0.1677 0.4141 0.2247; 0.3419 0.1664 0.7289; 0.5067 0.4142 0.7219; 0.6728 0.9983 0.9751", "Mg": "0.9973 0.4964 0.9506; 0.1687 0.7484 0.9608; 0.1616 0.7553 0.4645; 0.3370 0.9927 0.9690; 0.5063 0.2491 0.9820; 0.3299 0.9989 0.4611; 0.3289 0.6765 0.2175; 0.3352 0.5048 0.4744; 0.3343 0.6830 0.7082; 0.8343 0.4170 0.2045; 0.8315 0.7488 0.9592; 0.6713 0.6709 0.2019", "N": "0.0016 0.0034 0.2258; 0.1658 0.2419 0.2348; 0.9948 0.1687 0.4797; 0.1551 0.4041 0.4726; 0.9786 0.0055 0.7390; 0.1579 0.2431 0.7272; 0.9966 0.1727 0.9832; 0.1758 0.4059 0.9919; 0.0176 0.5071 0.2409; 0.1545 0.7652 0.2271; 0.9885 0.6564 0.4927; 0.1555 0.9347 0.5083; 0.0021 0.4888 0.7201; 0.1528 0.7538 0.7291; 0.9965 0.6616 0.9725; 0.1559 0.9306 0.9582; 0.3336 0.0045 0.2211; 0.4962 0.2468 0.2272; 0.3352 0.1845 0.4996; 0.5144 0.4052 0.4945; 0.3675 0.0139 0.7298; 0.5145 0.2434 0.7363; 0.3221 0.1760 0.9652; 0.4961 0.4220 0.9711; 0.3315 0.4837 0.2324; 0.5053 0.7633 0.2204; 0.3469 0.6723 0.4771; 0.5163 0.9160 0.4717; 0.3318 0.4770 0.7292; 0.5115 0.7643 0.7431; 0.3436 0.6560 0.9794; 0.5192 0.9136 0.9872; 0.6688 0.0049 0.2257; 0.8337 0.2423 0.2335; 0.6636 0.1662 0.4746; 0.8267 0.4161 0.4897; 0.6730 0.0022 0.7358; 0.8297 0.2470 0.7280; 0.6779 0.1620 0.9864; 0.8191 0.4100 0.9666; 0.6528 0.4926 0.2257; 0.8434 0.7550 0.2432; 0.6655 0.6593 0.4935; 0.8334 0.9259 0.4694; 0.6606 0.4985 0.7354; 0.8308 0.7582 0.7175; 0.6618 0.6579 0.9651; 0.8334 0.9261 0.9940"}}, "notes_on_the_results": {"doubts": ["In images of the route by the layered hexagonal structure, our DFT code warned of no_initial_moments.", "In r²SCAN+rVV10 the top of the route by the layered hexagonal structure has almost no gap, for which these k-points are few."]}, "run_times": ["one route's r²SCAN+rVV10 relaxations and elastic bands in our DFT code, with starts and steps from PET-MAD (96 atoms): 784 s on 8 vCPUs (AMD EPYC 9755).", "a search for paths with PET-MAD, and its r²SCAN+rVV10 saddles in our DFT code, 2 runs (96 atoms): 3,697 to 7,293 s each on 16 vCPUs (AMD EPYC 9755, Intel Xeon Platinum 8259CL).", "r²SCAN+rVV10 single points in our DFT code, with a search for lower electronic states and Bader charges (96 atoms): 1,686 s on 8 vCPUs (AMD EPYC 9755).", "the phases, bands and saddle relaxed again in r²SCAN, in our DFT code, with steps from PET-MAD (96 atoms): 543 s on 8 vCPUs (AMD EPYC 9755).", "r²SCAN single points in our DFT code, with a search for lower electronic states (96 atoms): 1,458 s on 8 vCPUs (AMD EPYC 9755).", "the phases, bands and saddle relaxed again in PBEsol, in our DFT code, with steps from PET-MAD (96 atoms): 487 s on 8 vCPUs (AMD EPYC 9755).", "PBEsol single points in our DFT code, with a search for lower electronic states (96 atoms): 660 s on 8 vCPUs (AMD EPYC 9755).", "the phases, bands and saddle relaxed again in LDA, in our DFT code, with steps from PET-MAD (96 atoms): 458 s on 8 vCPUs (AMD EPYC 9755).", "LDA single points in our DFT code, with a search for lower electronic states (96 atoms): 540 s on 8 vCPUs (AMD EPYC 9755).", "HSE06 single points in our DFT code, with a search for lower electronic states (96 atoms): 121 s on one H100.", "r²SCAN+rVV10 single points in our DFT code, with a search for lower electronic states and Berry phases (96 atoms): 1,415 s on 8 vCPUs (AMD EPYC 9755).", "r²SCAN single points in our DFT code, with a search for lower electronic states and Berry phases (96 atoms): 1,669 s on 8 vCPUs (AMD EPYC 9755).", "PBEsol single points in our DFT code, with a search for lower electronic states and Berry phases (96 atoms): 761 s on 8 vCPUs (AMD EPYC 9755).", "LDA single points in our DFT code, with a search for lower electronic states and Berry phases (96 atoms): 908 s on 8 vCPUs (AMD EPYC 9755)."]}